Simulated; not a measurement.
{"formula": "C12H11Cl3N3Ru", "space_group": "P-1", "property": "band gap", "method": {"name": "HSE06, without phonons or spin–orbit coupling", "program": "dft", "known_error": "In our one test on a magnet of a 4d or 5d metal HSE06's gap was about 2 eV wider than the measured one, and in 44 magnetic insulators of 3d metals it missed by 0.7 eV on average."}, "notes": ["The least direct gap is taken within one spin.", "HSE06's band edges were sought on its k-mesh, at points where the ground state's bands lie at or near their edges, and where its own levels pointed to a narrower gap. So a place that symmetry doesn't fix is usually taken from those bands, and is only rough.", "An atomic sphere holds only a third to three quarters of a 4d or 5d ion's spin.", "Coordinates of k are in the reciprocal axes of the conventional cell.", "The remaining notes are on the crystal's structure and ground state.", "r²SCAN+rVV10 can choose the wrong magnetic order, or give one to a crystal that really has none."], "caution": "The crystal's structure or ground state is in some doubt; see the notes after the results.", "structure": {"cell": {"a": 6.843, "b": 7.954, "c": 12.602, "alpha": 87.04, "beta": 88.87, "gamma": 88.97}, "sites": [["Ru", "2i", 0.1809, 0.362, 0.27], ["C", "2i", -0.0051, 0.8607, 0.1874], ["C", "2i", 0.0919, 0.7062, 0.1992], ["C", "2i", 0.1227, 0.8238, 0.575], ["C", "2i", 0.1467, 0.3925, 0.6793], ["C", "2i", 0.1771, 0.1124, 0.7558], ["C", "2i", 0.2487, 0.2407, 0.6876], ["C", "2i", 0.2692, 0.8902, 0.5016], ["C", "2i", 0.2799, 0.6683, 0.1493], ["C", "2i", 0.3506, 0.4131, 0.9196], ["C", "2i", 0.3799, 0.7815, 0.0812], ["C", "2i", 0.4341, 0.2606, 0.9548], ["C", "2i", 0.4587, 0.5225, 0.854], ["N", "2i", 0.0082, 0.7674, 0.6342], ["N", "2i", 0.0191, 0.5813, 0.2653], ["N", "2i", 0.3583, 0.5149, 0.1779], ["H", "2i", 0.0542, 0.9615, 0.1364], ["H", "2i", 0.1978, 0.4955, 0.6275], ["H", "2i", 0.2046, 0.45, 0.9445], ["H", "2i", 0.2542, -0.0074, 0.7652], ["H", "2i", 0.2417, 0.8503, 0.4217], ["H", "2i", 0.2669, 0.0276, 0.4993], ["H", "2i", 0.3116, 0.9007, 0.0576], ["H", "2i", 0.3837, 0.2273, 0.6424], ["H", "2i", 0.3541, 0.1777, 1.0102], ["H", "2i", 0.4121, 0.8414, 0.5272], ["H", "2i", 0.4015, 0.6448, 0.827], ["Cl", "2i", 0.0083, 0.2863, 0.1192], ["Cl", "2i", 0.334, 0.451, 0.4195], ["Cl", "2i", 0.3843, 0.1173, 0.2623]], "relaxed_in": "r²SCAN+rVV10", "starting_structure": "a measured one from the Crystallography Open Database"}, "values": {"band_gap_eV": 2.02, "gap_type": "indirect, but nearly direct", "valence_top_at": "near k = (0.13, 0.05, 0.14)", "conduction_bottom_at": "zone-boundary point k = (0, 0, 0.5)", "least_direct_gap_eV": 2.03, "least_direct_gap_at": "near k = (0.12, 0.05, 0.23)", "sizes_of_the_largest_moments_within_atomic_spheres_μB": {"Ru": 0.62}}, "ground_state": {"method": "r²SCAN+rVV10", "program": "dft", "energy_above_hull_meV_per_atom": 242, "band_gap_eV": 0.72, "magnetic_order": "ferromagnetic", "kind_of_order_is_decided_in_this_method": false}, "notes_on_the_results": {"notes": ["At their nearest, the two edges' k-points lie 0.22 Å⁻¹ apart.", "Both edges belong to the minority spin.", "The remaining notes are on the crystal's structure and ground state.", "Its volume ends 5% smaller than in the measured structure from which it began. The calculation leaves out thermal and zero-point expansion.", "The magnetic order is undecided, since the lowest states are too close to rank with confidence.", "The ground state leaves out spin–orbit coupling, which is strong on Ru, and can change or remove the moments, and with them the order and any gap."]}, "run_times": {"this_property": ["HSE06 single point with band energies (60 atoms, 12 k-points, bands at 8 k-points, spin-polarised): 83 s on 32 vCPUs (Intel Xeon)."]}}